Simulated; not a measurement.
{"formula": "BaY2PdO5", "space_group": "P4/mbm", "property": "Raman spectrum", "method": {"name": "harmonic modes at Γ, from force constants, Born charges and Raman tensors by perturbation theory in r²SCAN, with Placzek's formula for a powder's areas at 532 nm and 300 K, off resonance", "program": "The DFT code, with our own scripts for the modes, their symmetries and their areas", "known_error": "In our tests on 40 insulators, half of 110 measured Raman lines were met within 1.4%, and nine in ten within 7%; the line of largest area was the one that is measured strongest in 8 of 10 crystals (whose spectra we took from memory), and no efficiency was set against a measured one."}, "notes": ["Strongest means of largest area. Widths aren't calculated, and a narrow line may stand taller.", "Only a few kinds of bond are examined in naming a mode's motion, so it may also stretch others.", "The remaining notes are on the crystal's structure and ground state.", "In our tests on compounds of Rh, Ir, Pd, Pt or Au with oxygen or a halogen, the gap in r²SCAN was typically 30 to 50% narrower than HSE06's, which may itself be too wide."], "caution": "Some of these results are doubtful; see the notes after them.", "structure": {"cell": {"a": 6.525, "c": 5.86}, "sites": [["Ba", "2a", 0, 0, 0], ["Y", "4h", 0.1736, 0.6736, 0.5], ["Pd", "2d", 0, 0.5, 0], ["O", "2b", 0, 0, 0.5], ["O", "8k", 0.3593, 0.8593, 0.2587]], "relaxed_in": "r²SCAN", "starting_structure": "a measured one from the Crystallography Open Database"}, "values": {"lines_allowed_by_symmetry": 12, "strongest_line_cm-1": 700, "strongest_line_percent_of_area": 39, "strongest_line_efficiency_1e-9_per_cm_per_sr": 250, "total_efficiency_1e-9_per_cm_per_sr": 630, "lines": [{"frequency_cm-1": 93, "symmetry": "B1g", "area_percent_of_strongest": "<1", "kinetic_energy_and_motion": "Y 100%"}, {"frequency_cm-1": 129, "symmetry": "Eg", "area_percent_of_strongest": 48, "kinetic_energy_and_motion": "O 68%, Y 32%"}, {"frequency_cm-1": 175, "symmetry": "Eg", "area_percent_of_strongest": 36, "kinetic_energy_and_motion": "Y 66%, O 34%"}, {"frequency_cm-1": 201, "symmetry": "A1g", "area_percent_of_strongest": 17, "kinetic_energy_and_motion": "Y 99%"}, {"frequency_cm-1": 233, "symmetry": "B1g", "area_percent_of_strongest": "<1", "kinetic_energy_and_motion": "O 100%"}, {"frequency_cm-1": 261, "symmetry": "Eg", "area_percent_of_strongest": 2, "kinetic_energy_and_motion": "O 98%"}, {"frequency_cm-1": 296, "symmetry": "B2g", "area_percent_of_strongest": 2, "kinetic_energy_and_motion": "Y 93%"}, {"frequency_cm-1": 394, "symmetry": "A1g", "area_percent_of_strongest": 12, "kinetic_energy_and_motion": "O 100%"}, {"frequency_cm-1": 405, "symmetry": "B2g", "area_percent_of_strongest": "<1", "kinetic_energy_and_motion": "O 95%"}, {"frequency_cm-1": 613, "symmetry": "Eg", "area_percent_of_strongest": 19, "kinetic_energy_and_motion": "O 99%; stretches Pd–O"}, {"frequency_cm-1": 700, "symmetry": "A1g", "area_percent_of_strongest": 100, "kinetic_energy_and_motion": "O 99%; stretches Pd–O"}, {"frequency_cm-1": 712, "symmetry": "B2g", "area_percent_of_strongest": 18, "kinetic_energy_and_motion": "O 98%; stretches Pd–O"}], "optical_modes_by_where_symmetry_allows_them": {"Raman": "3A1g + 2B1g + 3B2g + 4Eg", "infrared": "5A2u + 10Eu", "neither Raman nor infrared": "3A1u + 2A2g + 4B1u + B2u"}, "mean_electronic_permittivity": 5.05}, "ground_state": {"method": "r²SCAN", "program": "dft", "energy_above_hull_meV_per_atom": 5, "magnetic_order": "none"}, "notes_on_the_results": {"notes": ["In the vibration at 700 cm⁻¹, with the largest move of an atom taken as 0.1 Å, the first-order changes of length include +0.10 Å for Pd–O (2.00 Å long), −0.10 to 0.00 Å for Y–O (2.22 to 2.50 Å long, and changing most at 2.22) and 0.00 to +0.02 Å for Ba–O (2.93 to 2.94 Å long).", "For the three strongest lines, the sites with at least 15% of the kinetic energy are: O2 (99%) in the A1g line at 700 cm⁻¹; O2 (68%) and Y (32%) in the Eg line at 129 cm⁻¹; Y (66%) and O2 (34%) in the Eg line at 175 cm⁻¹. An element's sites are numbered in the structure's order.", "With a least direct gap of only 2.64 eV in r²SCAN, the Raman strengths are rough, and in our test a gap of 1.2 eV gave ZnO the wrong strongest line. They grow fast as a gap narrows, so any error in the gap shows in them, and a laser of 2.33 eV that is near the real gap, or above it, gives other strengths, by resonance.", "A separate calculation of its harmonic spectrum, by frozen waves, found no imaginary mode at its own wavevectors."]}, "run_times": {"this_property": ["r²SCAN DFPT Γ-point phonons, permittivity and Born charges with their ground state (18 atoms, 54 k-points, further k-points of its own for the field's response): 33 s on 16 vCPUs (AMD EPYC).", "r²SCAN DFPT Raman tensors and χ⁽²⁾ with their ground state (18 atoms, 4×4×4 k-mesh, further k-points of its own for the field's response): 40 s on 16 vCPUs (AMD EPYC).", "Together these used 19 vCPU-minutes."]}}